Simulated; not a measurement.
{"formula": "Mg2Al2Te5", "space_group": "P-3m1", "property": "refractive index and optical absorption", "method": {"name": "r²SCAN+rVV10 by independent particles, moved to HSE06's gap, without excitons, local fields, phonons or spin–orbit coupling", "program": "dft", "known_error": "In our tests on 54 crystals with direct gaps over 1.2 eV, it missed the refractive index measured below the gap by 3% on average, while Abbe numbers were about a quarter too high, and absorption near the edge was often only half the measured."}, "notes": ["Local fields would lower the index and the absorption most for light polarised perpendicular to its layers. In our tests on four layered semiconductors, that index less the one within the layers was 0.2 to 0.6 too high, so a large birefringence may be half the real one, and a small one many times too small or of the wrong sign. If p, d or f levels of Te form a band edge, spin–orbit coupling mixes them, which can brighten a weak or forbidden transition, though not one that parity forbids, and can shrink the spread between polarisations.", "The onsets share the error of HSE06's gap. In our tests on 150 semiconductors to which it gave 1 to 4 eV, HSE06 missed the measured gap by 0.3 eV on average, and was up to about 1 eV too narrow in ionic ones.", "The remaining notes are on the crystal's structure and ground state.", "Without spin–orbit coupling, a narrow gap in r²SCAN+rVV10 of a compound of Sb, Te, Hg or Tl can be too wide as well as too narrow.", "With spin–orbit coupling a gap in r²SCAN+rVV10 is usually too narrow, so it needn't be nearer the real one than the gap without."], "caution": "Some of these results are doubtful; see the notes after them.", "structure": {"cell": {"a": 4.215, "c": 17.465}, "sites": [["Mg", "2d", "1/3", "2/3", 0.099], ["Al", "2d", "1/3", "2/3", 0.6697], ["Te", "1a", 0, 0, 0], ["Te", "2d", "1/3", "2/3", 0.3978], ["Te", "2d", "1/3", "2/3", 0.8139]], "relaxed_in": "r²SCAN+rVV10", "starting_structure": "a calculated one from the Alexandria database"}, "values": {"refractive_index_at_long_wavelengths": 2.7, "electronic_permittivity": 7.3, "refractive_index_at_589_nm": 2.99, "refractive_index_at_589_nm_by_polarisation": {"across c": 2.89, "along c": 3.18}, "birefringence_at_long_wavelengths": 0.145, "birefringence_at_589_nm": 0.295, "abbe_number": null, "onset_of_direct_absorption_at_1_per_μm_eV": 2.27, "onset_above_band_gap_eV": 0.83, "onset_of_direct_absorption_at_10_per_μm_eV": 3.02, "direct_absorption_at_589_nm_per_μm": 0.82, "efficiency_of_an_ideal_solar_cell_0.5_μm_thick_by_direct_absorption_percent": 15.8}, "ground_state": {"method": "r²SCAN+rVV10", "program": "dft", "energy_above_hull_meV_per_atom": 32, "magnetic_order": "none"}, "notes_on_the_results": {"notes": ["Every transition is moved up by 0.23 eV, which makes the least direct gap 1.52 eV, as in HSE06. The band gap in HSE06 is 1.44 eV, and without phonons nothing is absorbed between the two.", "The transition across r²SCAN+rVV10's least direct gap, at Γ, is weak: its Kane energy 2|p|²/m is 0.50 eV, as a mean over polarisations (0.75 across c and 0.00 along c). That is summed over the 2 transitions within about 0.03 eV of the lowest. The first transition at that point whose mean Kane energy is 1 eV or more lies 0.76 eV higher.", "Direct absorption that is under 1 per μm, but can still matter in a thick piece, begins at the least direct gap of 1.52 eV.", "Some polarisation reaches 1 per μm at 1.87 eV, and at 2.30 eV all of them do, a spread of 0.44 eV. By axis, it is first reached at 1.87 eV across c and 2.30 eV along c. In between, the strongest absorption falls back to 1.0 per μm, at 2.02 eV.", "Up to 9 eV, the mean ε₂, smoothed, has a peak of 18 at 4.6 eV.", "Light of 589 nm lies above the direct gap, so the index there is the real part of a complex one, which we haven't tested and which can change fast with the wavelength. The mean index rises by 0.2588 from 656 to 486 nm, for an Abbe number of 7.7, which doesn't count, since the crystal absorbs at or near those wavelengths.", "Sunlight (AM1.5G) offers 31.4 mA/cm² above the band gap of 1.44 eV, of which a film 500 nm thick on a mirror, with no reflection at its front, absorbs 15.3 by direct transitions. With only the radiative loss of a perfect absorber with that gap, a film's efficiency would be 15.8%.", "Spin–orbit coupling, which is left out, narrows the least direct gap by 0.28 eV, and may move the onsets by as much. The absorption at 589 nm could then be much stronger."]}, "run_times": {"this_property": ["HSE06 single point with band energies (9 atoms, 98 k-points, bands at 4 k-points): 34 s on 16 vCPUs (AMD EPYC).", "r²SCAN+rVV10 single point with independent-particle optics, 2 runs (9 atoms, 98 k-points): 21 s (1 k-point for the optics, 15 empty bands) and 6.2 min (48 empty bands) on 4 vCPUs (AMD EPYC).", "Together these used 35 vCPU-minutes."]}}